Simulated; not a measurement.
{"formula": "Y3Ir3Zn", "space_group": "Cmcm", "property": "electric field gradients and quadrupole couplings", "method": {"name": "r²SCAN", "program": "dft", "known_error": "These runs use's own PAW data, which differ from the ground state's."}, "notes": ["The gradients are for atoms at rest. Vzz is the tensor's principal value of largest size. A coupling is the size of eQVzz/h, for the isotope's tabulated quadrupole moment Q (Stone, IAEA, INDC(NDS)-0833, 2021). A site's number counts its element's sites in the structure's order.", "Spin–orbit coupling is left out, which can move the gradients at and beside Ir. In our tests it moved some heavy elements' by next to nothing, and Bi's in Bi₂Se₃ by over half."], "caution": "Some of these results are doubtful; see the notes after them.", "values": {"sites": {"Y1": {"Vzz_1e21_V_per_m2": -1.74, "asymmetry": 0.18}, "Y2": {"Vzz_1e21_V_per_m2": 6.25, "asymmetry": 0.91}, "Ir1": {"Vzz_1e21_V_per_m2": -31.9, "asymmetry": 0.22, "Vzz_axis": "along c", "isotope": "191Ir", "quadrupole_coupling_size_MHz": 630, "highest_NQR_line_MHz": 318}, "Ir2": {"Vzz_1e21_V_per_m2": -29.6, "asymmetry": 0.77, "Vzz_axis": "towards a neighbouring Ir", "isotope": "191Ir", "quadrupole_coupling_size_MHz": 583, "highest_NQR_line_MHz": 319}, "Zn": {"Vzz_1e21_V_per_m2": 10.5, "asymmetry": 0.43, "isotope": "67Zn", "quadrupole_coupling_size_MHz": 30.9, "highest_NQR_line_MHz": 8.97}}}, "structure": {"cell": {"a": 4.148, "b": 10.144, "c": 13.656}, "sites": [["Y", "4c", 0, 0.0164, 0.25], ["Y", "8f", 0, 0.3002, 0.1037], ["Ir", "4c", 0, 0.734, 0.25], ["Ir", "8f", 0, 0.4094, 0.5903], ["Zn", "4a", 0, 0, 0]], "relaxed_in": "r²SCAN", "starting_structure": "a calculated one from the Alexandria database"}, "ground_state": {"method": "r²SCAN", "program": "dft", "energy_above_hull_meV_per_atom": 12, "magnetic_order": "none"}, "notes_on_the_results": {"notes": ["By Löwdin's projections in the DFT code, Ir1's d orbitals hold 8.14 electrons, and dxy + dx²−y² − (dxz + dyz)/2 − dz² is +0.12, with z along the axis of Vzz; Ir2's d orbitals hold 8.28 electrons, and dxy + dx²−y² − (dxz + dyz)/2 − dz² is +0.14, with z along the axis of Vzz. These counts move charge from anions to cations, so they compare only between sites with like neighbours, and to about 0.03 electron. A positive imbalance makes Vzz more positive, but uneven p orbitals, which aren't counted, often outweigh it.", "The gradient at Ir1 and Ir2 is less sure than the known error says.", "At Y1, Y2 and Zn, a coarser mesh of k-points may change the gradient by up to a quarter, or by 0.04 × 10²¹ V/m² where it is small.", "Where the asymmetry is near 1, Vzz's sign and axis say little."]}, "run_times": {"this_property": ["r²SCAN single point with electric field gradients (14 atoms, 768 k-points): 3.6 min on 4 vCPUs (Intel Xeon).", "r²SCAN single point with electric field gradients on a coarser k-mesh as a check (14 atoms, 324 k-points): 46 s on 4 vCPUs (Intel Xeon).", "r²SCAN single point (14 atoms, 324 k-points): 19 s on 16 vCPUs (AMD EPYC).", "Together these used 22 vCPU-minutes."]}}